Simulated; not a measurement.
{"formula": "LaAu3Sb2", "space_group": "P-1", "property": "Mössbauer parameters", "of": {"nucleus": "121Sb"}, "method": {"name": "r²SCAN", "program": "dft", "known_error": "In our tests its isomer shifts missed 16 measured ones by 0.5 mm/s on average, and its quadrupole couplings missed 83 measured ones of various elements, three of them Sb's, by 10% in the median."}, "notes": ["The parameters are for atoms at rest. Velocities are for the γ ray of 37.13 keV. The coupling is eQVzz, for the ground level's tabulated quadrupole moment Q of −543 mb (Stone, IAEA, INDC(NDS)-0833, 2021). A site's number counts its element's sites in the structure's order.", "The isomer shift is against InSb, from the density at the nucleus by a straight line that is fitted to the measured shifts of 16 sites. In our tests that line put InSb itself at +0.47 mm/s, and not at zero. How well it ranks similar crystals hasn't been tested.", "Spin–orbit coupling is left out, which can move the gradients at and beside Au and Sb. In our tests it moved some heavy elements' by next to nothing, and Bi's in Bi₂Se₃ by over half.", "Where the asymmetry is near 1, the signs and Vzz's axis say little."], "caution": "Some of these results are doubtful; see the notes after them.", "values": {"sites": {"Sb1": {"isomer_shift_mm_per_s": -0.8, "quadrupole_coupling_mm_per_s": 3.76, "Vzz_1e21_V_per_m2": -8.58, "asymmetry": 0.51, "Vzz_axis": "at 13° to its shortest bond (to Au)"}, "Sb2": {"isomer_shift_mm_per_s": -0.16, "quadrupole_coupling_mm_per_s": 8.4, "Vzz_1e21_V_per_m2": 19.1, "asymmetry": 0.99}}, "mean_isomer_shift_mm_per_s": -0.48}, "structure": {"cell": {"a": 5.074, "b": 7.016, "c": 8.863, "alpha": 68.95, "beta": 76.62, "gamma": 91.4}, "sites": [["La", "2i", 0.1561, 0.1693, 0.2276], ["Au", "2i", 0.1054, 0.319, 0.5685], ["Au", "2i", 0.3095, 0.1012, 0.8505], ["Au", "2i", 0.3155, 0.526, 0.8281], ["Sb", "2i", 0.2271, 0.7054, 0.079], ["Sb", "2i", 0.3767, 0.7842, 0.4924]], "relaxed_in": "r²SCAN", "starting_structure": "a calculated one from the Alexandria database"}, "ground_state": {"method": "r²SCAN", "program": "dft", "energy_above_hull_meV_per_atom": 84, "magnetic_order": "none"}, "notes_on_the_results": {"notes": ["At Sb2 the asymmetry is so near 1 that the quadrupole coupling and Vzz have no sign.", "By Löwdin's projections, Sb1's valence shell holds 1.74 s and 3.69 p electrons, of which the p orbital along the axis of Vzz holds 1.25 electrons, and the two across it 1.22 each on average; Sb2's valence shell holds 1.69 s and 3.67 p electrons, of which the p orbital along the axis of Vzz holds 1.12 electrons, and the two across it 1.28 each on average. These counts move charge from anions to cations, so they compare only between sites with like neighbours, and to about 0.03 electron. In our tests an imbalance of under 0.2 electron followed the gradient poorly. In a few test crystals an s electron was worth about −19 mm/s of shift, and a p electron +1.", "The remaining notes are on the crystal's structure and ground state.", "The crystal's relaxation moved far from the starting structure."]}, "run_times": {"this_property": ["r²SCAN single point with electric field gradients, 2 runs (12 atoms): 38 s (728 k-points) and 41 s (360 k-points) on 16 vCPUs.", "r²SCAN single point (12 atoms, 360 k-points): 54 s on 16 vCPUs (Intel Xeon).", "Together these used 35 vCPU-minutes."]}}